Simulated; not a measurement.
{"formula": "TaVAl2", "space_group": "I4/mmm", "property": "optical response and colour of a metal", "method": {"name": "r²SCAN", "program": "dft", "known_error": "In our tests on 21 metals, its reflectance near 633 nm missed the measured one by 4 percentage points in the median, but by 19 to 28 in copper, TiN and AuAl₂, and in an earlier test by 38 in VN."}, "notes": ["The spectrum is that of independent particles, without local fields or spin–orbit coupling. The free electrons' damping isn't calculated, but taken as 0.1 eV. The transitions between bands are smeared by 0.1 eV, and their lifetimes, which would smooth peaks and dips, are left out.", "A reflectance is a flat surface's at normal incidence, and the colour is that of its mirror reflection in daylight. They and ε are means over polarisations. The film is free-standing and has that mean ε, and the sunlight is AM1.5G. The sphere is far smaller than the wavelength, and a value for a range is a mean over photon energy.", "The lowest plasmon is taken as the first energy at which ε₁ rises through zero with an ε₂ under 2, or under 5 if that zero is sharp. The strongest peak of energy loss can lie far higher. Over 8 eV ε₁ often grazes zero, so the plasmon can be many eV wide, and another zero could have counted. Its energy hasn't been tested against measurement."], "structure": {"cell": {"a": 3.859, "c": 8.242}, "sites": [["Ta", "2a", 0, 0, 0], ["V", "2b", 0, 0, 0.5], ["Al", "4d", 0, 0.5, 0.25]], "relaxed_in": "r²SCAN", "starting_structure": "a calculated one from the Alexandria database"}, "values": {"unscreened_plasma_energy_of_free_electrons_eV": 4.95, "least_unscreened_plasma_energy_over_polarisations_eV": 4.33, "polarisation_of_plasmon_and_onset": "along c", "lowest_plasmon_eV": 17.3, "interband_onset_eV": null, "reflectance_percent": {"450 nm": 48, "550 nm": 51, "633 nm": 60, "650 nm": 61}, "permittivity_at_633_nm": {"ε1": -6.3, "ε2": 17}, "interband_ε2": {"0.5 eV": 84, "0.75 eV": 56, "1 eV": 39, "1.25 eV": 27, "1.5 eV": 23, "2 eV": 16, "3 eV": 15, "5 eV": 10}, "plasmonic_quality_−ε1/ε2_at_633_nm": 0.37, "colour_CIELAB": {"L*": 78, "a*": 4, "b*": 4, "C*": 6}, "sunlight_absorbed_by_an_opaque_piece_percent": 37, "daylight_through_a_10_nm_film_percent": 28, "width_of_hyperbolic_range_eV": 0.0, "absorption_of_a_small_sphere_in_water_um2_per_um3": {"400 to 700 nm": 16, "700 to 1350 nm": 4.9}, "mean_interband_ε2_from_800_to_2500_nm": 43}, "ground_state": {"method": "r²SCAN", "program": "dft", "energy_above_hull_meV_per_atom": 74, "magnetic_order": "none"}, "notes_on_the_results": {"notes": ["The free electrons' plasma energy is 4.95 eV (4.3 across c and 6.0 along c). The plasmon is given for light polarised along c, where the crystal conducts best. That polarisation's ε₁ first rises through zero at 2.70 eV, but with an ε₂ of 13 that is too damped to count as a plasmon. The lowest zero that is sharp, or has little loss, is the plasmon at 17.30 eV.", "Up to 8 eV, the mean ε₂ of the transitions between bands has a local peak of 11 at 6.0 eV. For light polarised along c, the ε₂ of the transitions between bands is already over 1 at 0.3 eV, the lowest energy that is looked at, so no onset is given. A clear window, in which it stays under 1 just above the plasmon, is looked for only where the plasmon lies under 5 eV.", "At 633 nm, depending on the polarisation, it reflects 61% across c and 57% along c, a contrast of 4 points.", "Between 0.5 and 5 eV, a small sphere of it in water absorbs with its most prominent peak at 4.14 eV, where its cross-section for each volume is 46 μm² per μm³ and ε is −0.92 + 7.5i for the polarisation that absorbs most. The sphere's plasmon needs ε₁ near −3.5 and a small ε₂.", "From 4.89 eV to 5.52 eV, ε₁ is negative for one polarisation and positive for another, and that is the widest of several such stretches. But to count as hyperbolic it has to be larger in size than ε₂ in both, and no such range is 0.05 eV wide. Within that stretch it comes nearest at 5.20 eV, where ε is 2.1 + 11i across c and −2.4 + 8.2i along c."]}, "run_times": {"this_property": ["r²SCAN single point with independent-particle optics (4 atoms, 972 k-points, 486-point k-mesh for the optics, 48 bands, k·p interpolation between the k-points): 30 s on 4 vCPUs (AMD EPYC)."]}}